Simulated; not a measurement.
{"material": "rutile TiO₂ with 1 Bi for Ti and 1 Ta for Ti in 16 formula units, in the lowest arrangement found, stress-free", "wanted": "its energy against competing phases", "series": ["rutile TiO₂ with 1 M for Ti and 1 Ta for Ti in 16 formula units, in the lowest arrangement found, stress-free: M changes", "rutile TiO₂ with n times 1 Bi for Ti and 1 Ta for Ti, in the lowest arrangement found, stress-free: the share changes", "rutile TiO₂ with 1 Bi for Ti in 16 formula units, made neutral, in the lowest arrangement found, stress-free: what makes it neutral changes", "rutile TiO₂ with 1 Bi for Ti and 1 M for Ti in 16 formula units, in the lowest arrangement found, stress-free: M changes"], "method": "Plane-wave PAW DFT in VASP 6.6.1 (a patched build, r10 and r13), at 0 K and without spin, in a neutral periodic cell, Ti₁₄BiTaO₃₂. It has a cutoff of 600 eV, mostly the GW potentials, a correction for Pulay stress, and 8 k-points, moved a quarter of a step off Γ. The learned potential PET-MAD relaxed all 6 distinct arrangements of the added and missing atoms. It then searched for distortions from 190 shaken starts, and PBEsol relaxed its lowest 6 minima and went on from the lowest. The arrangements had two searches, of which the second and longer favoured symmetric ones, and replaced the first only if PBEsol put it 3 meV per formula unit lower. Each functional relaxed the atoms and the lattice itself, and went on downhill wherever a vibration at Γ was unstable, alone or with a strain, whose stiffness was taken from the learned potential. So only distortions with this cell's period were tried. PBEsol then relaxed the cell again from each minimum of a later search that had been lower, though by under 3 meV per formula unit. Its lowest may have another arrangement of the atoms, and the other functionals went on from that one. Each other phase has its own search and relaxations, in a cell and on a k-mesh of its own. The α-PbO₂-type cell had no test of its vibrations in DFT. Since the functionals then had different forms of the α-PbO₂-type cell, r²SCAN+rVV10, PBEsol and the LDA each relaxed another functional's form too. That gave no minimum of this phase over 0.5 meV per formula unit below the one that each functional already had, which may be such a form itself. HSE06's energies are for the r²SCAN+rVV10 structures, as PBEsol's on a fine k-mesh plus the hybrid's change from it on a coarse one.", "definitions": "A formula unit is that of the undoped host, TiO₂, with its share of any added or missing atoms. Energies have no zero-point or thermal part, and no surfaces. A cell's framework is the bonds of the cations on Ti's sites, up to 1.3 times each one's mean length. The cell counts as its phase while it keeps most of the ideal framework's bonds, gains few others, and keeps roughly its shape, so it may be tilted, distorted, or rebuilt around a dopant. Coordinations are Hoppe's effective ones.", "known_errors": ["Against measurements, where the first method is judged by marks that were set beforehand.", "The enthalpy from undoped rutile to anatase, brookite and α-PbO₂-type TiO₂, in r²SCAN+rVV10, PBEsol, the LDA and HSE06: 3 changes are off by 169%, 287%, 240% and 305% of their mean size (mark 50%); the sign is right in 0, 0, 0 and 0 of 3 (mark 100%). That misses.", "Every method here puts undoped anatase, brookite and α-PbO₂-type TiO₂ below rutile, though all three are measured to lie above it.", "In four cases, finer k-meshes moved these energies by up to 1.5 meV per formula unit (6% of that difference), and HSE06's by up to 4 meV (1% of that one).", "A doped cell is one arrangement, and not an average over them. So the arrangement, and the cell's shape, can decide the sign of a change, and of a trend with the share.", "The learned potential slightly favours polar forms. Of the first 135 cells that were searched again from another seed, two ended lower, by 1 and 4 meV per formula unit. "], "doubts": ["Some of these results are doubtful; see the notes after them."], "the anatase phase's energy over the rutile one's, in meV per formula unit": {"r²SCAN+rVV10": 20.2, "PBEsol": -41.0, "LDA": -7.7, "HSE06": -78.3, "methods_agree_on_the_sign": "no"}, "the α-PbO₂-type phase's energy over the rutile one's, in meV per formula unit": {"r²SCAN+rVV10": -49.4, "PBEsol": -40.3, "LDA": -52.3, "HSE06": -31.7, "methods_agree_on_the_sign": "yes"}, "changes": {"from": "rutile TiO₂, stress-free", "the anatase phase's energy over the rutile one's, in meV per formula unit": {"r²SCAN+rVV10": 24.5, "PBEsol": 21.8, "LDA": 26.9, "HSE06": 13.0, "methods_agree_on_the_sign": "yes"}, "the α-PbO₂-type phase's energy over the rutile one's, in meV per formula unit": {"r²SCAN+rVV10": -22.8, "PBEsol": -17.9, "LDA": -23.8, "HSE06": -25.5, "methods_agree_on_the_sign": "yes"}}, "each_phase_in_r²SCAN+rVV10": {"rutile": {"space_group": "P1", "a_b_c_A": [4.635, 4.635, 3.004], "volume_per_formula_unit_A3": 32.27, "mean_bond_A_and_coordination": {"Ti": [1.956, 5.8], "Bi": [2.244, 6.0], "Ta": [1.984, 6.0]}, "framework's_bonds": {"ideal": 96, "lost": 0, "new": 0}, "largest_shift_from_an_ideal_site_A": 0.31, "HSE06_gap_eV": 2.35}, "anatase": {"space_group": "P1", "a_b_c_A": [3.783, 3.812, 9.893], "volume_per_formula_unit_A3": 35.67, "mean_bond_A_and_coordination": {"Ti": [1.942, 5.7], "Bi": [2.249, 5.8], "Ta": [1.979, 5.9]}, "framework's_bonds": {"ideal": 96, "lost": 1, "new": 0}, "largest_shift_from_an_ideal_site_A": 0.67, "HSE06_gap_eV": 2.33}, "α-PbO₂-type": {"space_group": "P1", "a_b_c_A": [4.602, 5.547, 4.952], "volume_per_formula_unit_A3": 31.6, "mean_bond_A_and_coordination": {"Ti": [1.941, 5.4], "Ta": [1.983, 5.6], "Bi": [2.257, 5.9]}, "framework's_bonds": {"ideal": 96, "lost": 0, "new": 0}, "largest_shift_from_an_ideal_site_A": 0.41, "HSE06_gap_eV": 2.96}}, "notes_on_the_results": {"doubts": ["The α-PbO₂-type cell ends in another form in the LDA than in r²SCAN+rVV10 and PBEsol, so their values are for different structures, in which some distances differ by about 0.7 Å or more, even at one volume.", "The α-PbO₂-type cell is partly rebuilt, since in the LDA its framework has 3 bonds that the ideal phase lacks."]}, "run_times": ["a search with the learned potential PET-MAD, 3 runs (48 atoms): 203 to 319 s each on 16 vCPUs (AMD EPYC, Intel Xeon).", "a search with the learned potential PET-MAD, 3 runs (48 atoms): 341 to 537 s each on 32 vCPUs (AMD EPYC, Intel Xeon).", "PBEsol relaxation in VASP, 30 runs (48 atoms): 200 to 1,597 s each on 32 vCPUs (AMD EPYC, Intel Xeon).", "PBEsol forces on displaced atoms in VASP, 49 runs (48 atoms): 1,293 to 4,367 s each on 32 vCPUs (AMD EPYC, Intel Xeon).", "r²SCAN+rVV10 relaxation in VASP, 8 runs (48 atoms): 636 to 2,906 s each on 32 vCPUs (AMD EPYC, Intel Xeon).", "PBEsol permittivity and Born charges by perturbation theory in VASP, 5 runs (48 atoms): 1,744 to 5,167 s each on 32 vCPUs (AMD EPYC, Intel Xeon).", "r²SCAN+rVV10 forces on displaced atoms in VASP, 28 runs (48 atoms): 925 to 2,623 s each on 32 vCPUs (AMD EPYC, Intel Xeon).", "LDA relaxation in VASP, 7 runs (48 atoms): 564 to 1,266 s each on 32 vCPUs (AMD EPYC, Intel Xeon).", "LDA forces on displaced atoms in VASP, 14 runs (48 atoms): 202 to 2,970 s each on 32 vCPUs (AMD EPYC, Intel Xeon).", "r²SCAN+rVV10 relaxation under constant forces in VASP, 15 runs (48 atoms): 1,149 to 4,574 s each on 32 vCPUs (AMD EPYC, Intel Xeon).", "PBEsol relaxation under constant forces in VASP, 11 runs (48 atoms): 585 to 1,798 s each on 32 vCPUs (AMD EPYC, Intel Xeon).", "LDA permittivity and Born charges by perturbation theory in VASP, 2 runs (48 atoms): 4,092 to 5,201 s each on 32 vCPUs (AMD EPYC, Intel Xeon).", "LDA relaxation under constant forces in VASP, 6 runs (48 atoms): 488 to 1,366 s each on 32 vCPUs (AMD EPYC, Intel Xeon).", "r²SCAN+rVV10 levels on a fine mesh in VASP (48 atoms): 1,552 s on 32 vCPUs (AMD EPYC).", "PBEsol levels on a fine mesh in VASP, 4 runs (48 atoms): 867 to 1,034 s each on 32 vCPUs (AMD EPYC, Intel Xeon).", "LDA levels on a fine mesh in VASP (48 atoms): 692 s on 32 vCPUs (Intel Xeon).", "HSE06 single point in VASP, 3 runs (48 atoms): 3,453 to 7,295 s each on 32 vCPUs (AMD EPYC, Intel Xeon).", "dielectric-dependent hybrid single point in VASP (48 atoms): 2,661 s on 32 vCPUs (Intel Xeon)."]}